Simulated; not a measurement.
{"formula": "TiCu2", "space_group": "Cmcm", "property": "orbital make-up of the electronic states", "method": {"name": "r²SCAN, with Löwdin's projections of the states", "program": "our DFT code", "known_error": "In our tests on 61 crystals, our DFT code and VASP agreed within 0.05 eV on a centre and 1 point on a share nine times in ten, but another choice of orbitals often changes a share by 10 to 60% of itself, and typically moves a centre by 0.1 eV, or by 0.3 for an early metal's d and 0.7 for a metal's p."}, "notes": ["Our DFT code projects the states on free atoms' orbitals, made orthogonal by Löwdin's method, and our own script averages over energy, so counts and shares are approximate.", "A shell's centre is the mean energy of the middle 80% of its filled states, over all its element's atoms, and its marks are the means around their 10% and 90% points. Its count includes its share of the bonds, so a formally empty shell has one too.", "Energies are from the Fermi level, and states are counted down to −12 eV, or −17 for Ti 3d. A shell may have gaps between its marks, so its centre is a mean and needn't be a level. Weight in a distant band can pull a mark far out, and the centre too.", "Densities of states are of both spins, and are converged to about 5%, except beside narrow peaks and in dips. Those at the Fermi level are averaged over about 0.1 eV, so beside a steep edge they take in its tail.", "The rest of the states lies in shells that aren't named, such as most elements' outer s, or in no orbital, as between the atoms. Most metals' empty p shells aren't projected on, so their neighbours' counts and shares take in part of that weight.", "The remaining notes are on the crystal's structure and ground state.", "r²SCAN can give a metal moments that are too large, or that the real one lacks, and can choose the wrong order."], "values": {"filled_shells": {"Ti 3d": {"electrons_per_atom": 3.0, "centre_eV": -2.17, "lower_mark_eV": -5.0, "upper_mark_eV": -0.5}, "Cu 3d": {"electrons_per_atom": 9.7, "centre_eV": -3.74, "lower_mark_eV": -4.8, "upper_mark_eV": -2.7}}, "states_at_the_fermi_level_per_eV_per_atom": 0.3, "mean_states_per_eV_per_atom_in_ranges_from_the_fermi_level": {"−1.5 to 0 eV": 0.52, "−0.3 to 0 eV": 0.32, "0 to 0.3 eV": 0.34, "0 to 1.5 eV": 0.99}, "shares_at_the_fermi_level_percent": {"Ti 3d": 68, "Cu 3d": 11, "the rest": 21}, "states_at_the_fermi_level_per_eV_per_atom_of_its_element": {"Ti 3d": 0.61, "Cu 3d": 0.05}}, "structure": {"cell": {"a": 7.946, "b": 4.527, "c": 4.371}, "sites": [["Ti", "4c", 0, 0.2054, 0.25], ["Cu", "8g", 0.1729, 0.6875, 0.25]], "relaxed_in": "r²SCAN", "starting_structure": "a calculated one from the Materials Project"}, "ground_state": {"method": "r²SCAN", "program": "our DFT code", "energy_above_hull_meV_per_atom": 0, "magnetic_order": "antiferromagnetic"}, "notes_on_the_results": {"notes": ["Within 1.5 eV of the Fermi level the density of states, per eV and atom and averaged over about 0.1 eV, is highest (1.56) at +0.90 eV. Within 1.5 eV of the Fermi level it is lowest (0.28) at −0.40 eV."]}, "run_times": {"this_property": ["Our DFT code, r²SCAN single point with density of states (12 atoms, 320 k-points, 2,025-point k-mesh for the density of states, spin-polarised): 26 s on 16 vCPUs (AMD EPYC)."]}}